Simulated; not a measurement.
{"formula": "CoCl2·2H2O", "space_group": "C2/m", "property": "Bader charges", "method": {"name": "r²SCAN+U+rVV10 (U = 2.3 eV on Co), with Bader's analysis of the density", "program": "our DFT code", "known_error": "In our tests on over 100 crystals, our DFT code's and VASP's mean charges of an element differed by 0.01 e in the median, and by about 0.3 e at most, in perchlorates, where our DFT code's match a calculation with all the electrons."}, "notes": ["A Bader charge is not an oxidation state: in a salt it's usually smaller, and in an alloy it also counts how the atoms share the space.", "Our own script averages the atoms' charges, and gives any maximum of the density on a bond between two like atoms of a non-metal or metalloid to those atoms.", "The remaining notes are on the crystal's structure and ground state.", "In our tests on oxides, the gap in r²SCAN with a U missed measured ones by 0.5 eV on average, and was about as often too wide as too narrow.", "r²SCAN+U+rVV10 can choose the wrong magnetic order, or give one to a crystal that really has none."], "values": {"mean_charges_e": {"Co": 1.37, "O": -1.24, "H": 0.63, "Cl": -0.69}, "mean_basin_volumes_Å3": {"Co": 9.9, "O": 16.6, "H": 2.0, "Cl": 27.6}}, "structure": {"cell": {"a": 7.231, "b": 8.457, "c": 3.51, "beta": 97.61}, "sites": [["Co", "2a", 0, 0, 0], ["O", "4g", 0, 0.2395, 0], ["H", "8j", 0.09, 0.3074, 0.1532], ["Cl", "4i", 0.2419, 0, 0.5619]], "relaxed_in": "r²SCAN+U+rVV10 (U = 2.3 eV on Co)", "starting_structure": "a measured one from the Crystallography Open Database"}, "ground_state": {"method": "r²SCAN+U+rVV10", "program": "our DFT code", "energy_above_hull_meV_per_atom": 2, "magnetic_order": "antiferromagnetic"}, "run_times": {"this_property": ["Our DFT code, r²SCAN+U+rVV10 single point with Bader charges (18 atoms, 192 k-points, spin-polarised): 23 s on 16 vCPUs (AMD EPYC)."]}}